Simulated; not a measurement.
{"series": "P in place of W at the grain boundaries of WSi2 (C11b)", "what_changes": "the boundary", "about": "These values are gathered from the members' own records, and the series may have further members that aren't given here. A pair of members is compared in the methods that have both. The methods disagree on it if two put it in opposite orders, each by more than any stated margin, and it's otherwise too close to tell if one is within that margin. Signs are counted likewise. A percentage is null where the mean size is within the margin. Agreement between methods doesn't show that they're right.", "quantities": [{"quantity": "segregation energy, in eV: the guest's lowest form at the boundary less its lowest in the bulk, so negative where it's bound", "methods_and_checks": ["r²SCAN relaxations, from a learned potential's search, with the other methods as single points on those structures, scaled to their own lattices. They're at 0 K, with one guest in a small periodic cell. A guest is kept to its named sort of site, in the bulk too, though it may prefer another. In our tests on 6 cases in conducting compounds, twice the area moved the lowest segregation energy by 0.03 eV on average (3% of the mean size, and at most 0.05 eV), and the change in the work of separation by 0.02 eV on average (2% of the mean size, and at most 0.03 eV). Harder searches on other potentials found a form over 0.05 eV lower, in the bulk or at the boundary, in 1 of 20 random cases, and on the faces in 1 of 20. The wider cells were of NiAl, RuAl and TiN, the searches were in those, ZrN and TaN, and neither had a silicide or an antisite. The perfect crystal's energy, from which a segregation energy counts, is corrected to a cell of 432 sites, by a method's own change there, or else by that of r²SCAN (or RPBE, for RPBE+D4). In MoSi2 and WSi2 a defect's energy can converge slowly with the cell's size. So a weak binding's sign may differ at a lower coverage. Too few measurements could be compared to pass or fail our segregation energies in conducting compounds. Against the only one, a loosely measured free energy in NiAl, r²SCAN bound the guest too strongly, by 438% of the measured size."], "members": [{"member": "(103)[010] symmetric tilt boundary", "r²SCAN": -1.5, "PBEsol": -1.42, "RPBE": -1.4}, {"member": "(211) twin boundary", "r²SCAN": -2.5, "PBEsol": -2.24, "RPBE": -2.15}, {"member": "(112)[1-10] symmetric tilt boundary", "r²SCAN": -2.5, "PBEsol": -2.26, "RPBE": -2.13}, {"member": "(114)[1-10] symmetric tilt boundary", "r²SCAN": -2.47, "PBEsol": -2.24, "RPBE": -2.07}], "agreement": {"margin": 0.05, "all methods": {"on_each_member's_sign": {"agree": 4, "disagree": 0}, "on_each_pair's_order": {"agree": 3, "disagree": 0, "too_close_to_tell": 3}}, "PBEsol against r²SCAN": {"on_each_member's_sign": {"agree": 4, "disagree": 0}, "on_each_pair's_order": {"agree": 3, "disagree": 0, "too_close_to_tell": 3}, "mean_difference": 0.203, "mean_absolute_difference_as_percent_of_the_mean_size": 9.0, "mean_absolute_difference_in_changes_between_members_as_percent_of_their_mean_size": 18.2}, "RPBE against r²SCAN": {"on_each_member's_sign": {"agree": 4, "disagree": 0}, "on_each_pair's_order": {"agree": 3, "disagree": 0, "too_close_to_tell": 3}, "mean_difference": 0.305, "mean_absolute_difference_as_percent_of_the_mean_size": 13.6, "mean_absolute_difference_in_changes_between_members_as_percent_of_their_mean_size": 30.4}}}, {"quantity": "change in the ideal work of separation, in eV for each guest, when the boundary is parted into two free faces, with the guest in its lowest form on or just under either face", "methods_and_checks": ["r²SCAN relaxations, from a learned potential's search, with the other methods as single points on those structures, scaled to their own lattices. They're at 0 K, with one guest in a small periodic cell. A guest is kept to its named sort of site, in the bulk too, though it may prefer another. In our tests on 6 cases in conducting compounds, twice the area moved the lowest segregation energy by 0.03 eV on average (3% of the mean size, and at most 0.05 eV), and the change in the work of separation by 0.02 eV on average (2% of the mean size, and at most 0.03 eV). Harder searches on other potentials found a form over 0.05 eV lower, in the bulk or at the boundary, in 1 of 20 random cases, and on the faces in 1 of 20. The wider cells were of NiAl, RuAl and TiN, the searches were in those, ZrN and TaN, and neither had a silicide or an antisite. Too few measurements could be compared to pass or fail our changes to cohesion in conducting compounds. r²SCAN had the right sign for 0 of 2 guests that mechanical tests find to strengthen NiAl's boundaries, or for 2 of 2 with the guest left where the cut finds it. No other compound was checked."], "members": [{"member": "(103)[010] symmetric tilt boundary", "r²SCAN": -4.95, "PBEsol": -4.25, "RPBE": -4.39}, {"member": "(211) twin boundary", "r²SCAN": -3.19, "PBEsol": -2.91, "RPBE": -2.96}, {"member": "(112)[1-10] symmetric tilt boundary", "r²SCAN": -2.33, "PBEsol": -2.27, "RPBE": -2.18}, {"member": "(114)[1-10] symmetric tilt boundary", "r²SCAN": -2.7, "PBEsol": -2.41, "RPBE": -2.45}], "agreement": {"margin": 0.05, "all methods": {"on_each_member's_sign": {"agree": 4, "disagree": 0}, "on_each_pair's_order": {"agree": 6, "disagree": 0}}, "PBEsol against r²SCAN": {"on_each_member's_sign": {"agree": 4, "disagree": 0}, "on_each_pair's_order": {"agree": 6, "disagree": 0}, "mean_difference": 0.333, "mean_absolute_difference_as_percent_of_the_mean_size": 10.1, "mean_absolute_difference_in_changes_between_members_as_percent_of_their_mean_size": 23.1}, "RPBE against r²SCAN": {"on_each_member's_sign": {"agree": 4, "disagree": 0}, "on_each_pair's_order": {"agree": 6, "disagree": 0}, "mean_difference": 0.298, "mean_absolute_difference_as_percent_of_the_mean_size": 9.0, "mean_absolute_difference_in_changes_between_members_as_percent_of_their_mean_size": 15.0}}}]}